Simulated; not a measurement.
{"formula": "CrSnSe3", "space_group": "R-3", "property": "band gap", "method": {"name": "HSE06, without phonons or spin–orbit coupling", "program": "dft", "known_error": "In our tests HSE06 left no gap in two magnets that are measured to have one of about 1 eV or more."}, "notes": ["The calculation keeps the crystal's symmetry, so it could miss a gap that needs orbitals or charges to order, or atoms to pair.", "The remaining notes are on the crystal's structure and ground state.", "Without a U, r²SCAN can turn an insulating sulfide or selenide with moments into a metal, as r²SCAN did GaV₄S₈ in our tests, though most such metals had no gap in HSE06 either.", "r²SCAN can give a metal moments that are too large, or that the real one lacks, and can choose the wrong order."], "values": {"band_gap_eV": 0.0}, "structure": {"cell": {"a": 6.661, "c": 18.547}, "sites": [["Cr", "6c", 0, 0, 0.1591], ["Sn", "6c", 0, 0, 0.3623], ["Se", "18f", 0.0177, 0.386, 0.4232]], "relaxed_in": "r²SCAN", "starting_structure": "a calculated one from the Alexandria database"}, "ground_state": {"method": "r²SCAN", "program": "dft", "energy_above_hull_meV_per_atom": 87, "band_gap_eV": 0.0, "band_gap_with_spin_orbit_eV": 0.0, "magnetic_order": "ferromagnetic"}, "notes_on_the_results": {"notes": ["Neither spin has a gap at the Fermi level in HSE06."]}, "run_times": {"this_property": ["HSE06 single point with band energies, 2 runs (10 atoms, 4×4×4 k-mesh, bands at 6 k-points, spin-polarised): 90 to 91 s each on 16 vCPUs (AMD EPYC).", "PBEsol+U single point, 6 runs (10 atoms, 16 k-points, spin-polarised): 6 to 17 s each on 4 vCPUs (AMD EPYC), summing to 76 s.", "PBEsol+U search for the lowest filling of the orbitals (10 atoms, 16 k-points, spin-polarised, light settings): 7 s on 4 vCPUs (AMD EPYC).", "Together these used 54 vCPU-minutes."]}}